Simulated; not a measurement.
{"formula": "C8H9N3O3", "space_group": "P2_1", "property": "orbital make-up of the electronic states", "method": {"name": "r²SCAN+rVV10, with Löwdin's projections of the states", "program": "our DFT code", "known_error": "In our tests on 61 crystals, our DFT code and VASP agreed within 0.05 eV on a centre and 1 point on a share nine times in ten, but another choice of orbitals often changes a share by 10 to 60% of itself, and typically moves a centre by 0.1 eV, or by 0.3 for an early metal's d and 0.7 for a metal's p."}, "notes": ["Our DFT code projects the states on free atoms' orbitals, made orthogonal by Löwdin's method, and our own script averages over energy, so counts and shares are approximate.", "A shell's centre is the mean energy of the middle 80% of its filled states, over all its element's atoms, and its marks are the means around their 10% and 90% points. Its count includes its share of the bonds, so a formally empty shell has one too.", "What a shell has below the lowest energy that is counted, as in the 2s bands of N, O and F, is left out, so its count can be short.", "Energies are from the valence-band top, and states are counted down to −12 eV. A shell may have gaps between its marks, so its centre is a mean and needn't be a level. Weight in a distant band can pull a mark far out, and the centre too.", "The shares of the highest filled and the lowest empty state are means over any states that are degenerate with them. Those within 0.3 eV can differ, since a flatter band nearby can outweigh that state.", "The rest of the states lies in shells that aren't named, such as most elements' outer s, or in no orbital, as between the atoms."], "caution": "The crystal's structure or ground state is in some doubt; see the notes after the results.", "structure": {"cell": {"a": 6.463, "b": 4.968, "c": 12.904, "beta": 94.6}, "sites": [["C", "2a", 0.004, 0.0137, 0.3792], ["C", "2a", 0.035, 0.8379, 0.2982], ["C", "2a", 0.0637, 0.9684, 0.8255], ["C", "2a", 0.1118, 0.1445, 0.7358], ["C", "2a", 0.1766, 0.5, 0.5694], ["C", "2a", 0.1869, 0.0459, 0.9259], ["C", "2a", 0.2923, 0.1356, 0.6816], ["C", "2a", 0.3249, 0.3091, 0.5997], ["H", "2a", 0.1002, 0.4988, 0.1615], ["H", "2a", 0.1216, 0.163, 0.4009], ["H", "2a", 0.0879, 0.7557, 0.8097], ["H", "2a", 0.1754, 0.8518, 0.2577], ["H", "2a", 0.2012, 0.6351, 0.5056], ["H", "2a", 0.2102, 0.6482, 0.9698], ["H", "2a", 0.3094, 0.0839, 0.1067], ["H", "2a", 0.4663, 0.2919, 0.5607], ["H", "2a", 0.4911, 0.8694, 0.0866], ["O", "2a", 0.226, 0.2848, 0.9491], ["O", "2a", 0.4097, 0.408, 0.3539], ["O", "2a", 0.4521, 0.811, 0.7883], ["N", "2a", 0.2411, 0.8433, 0.9895], ["N", "2a", 0.3341, 0.8866, 0.0904], ["N", "2a", 0.4557, 0.9388, 0.7073]], "relaxed_in": "r²SCAN+rVV10", "starting_structure": "a measured one from the Crystallography Open Database"}, "values": {"filled_shells": {"C 2p": {"electrons_per_atom": 2.7, "centre_eV": -5.3, "lower_mark_eV": -9.5, "upper_mark_eV": -1.8}, "H 1s": {"electrons_per_atom": 0.6, "centre_eV": -6.26, "lower_mark_eV": -9.9, "upper_mark_eV": -3.6}, "O 2p": {"electrons_per_atom": 4.5, "centre_eV": -3.97, "lower_mark_eV": -8.8, "upper_mark_eV": -1.4}, "N 2p": {"electrons_per_atom": 3.1, "centre_eV": -5.94, "lower_mark_eV": -9.7, "upper_mark_eV": -0.6}}, "shares_within_0.3_eV_of_the_valence_band_top_percent": {"N 2p": 69, "O 2p": 19, "C 2p": 4, "H 1s": 2, "the rest": 5}, "shares_within_0.3_eV_of_the_conduction_band_bottom_percent": {"O 2p": 42, "C 2p": 29, "N 2p": 26, "H 1s": 1, "the rest": 3}, "shares_of_the_highest_filled_state_percent": {"N 2p": 66, "O 2p": 25, "C 2p": 2, "H 1s": 2, "the rest": 5}, "shares_of_the_lowest_empty_state_percent": {"O 2p": 40, "C 2p": 31, "N 2p": 25, "the rest": 3}}, "ground_state": {"method": "r²SCAN+rVV10", "program": "our DFT code", "energy_above_hull_meV_per_atom": 366, "magnetic_order": "none"}, "notes_on_the_results": {"notes": ["The remaining notes are on the crystal's structure and ground state.", "Its volume ends 6% smaller than in the measured structure from which it began. The calculation leaves out thermal and zero-point expansion.", "In our tests on crystals of molecules, so narrow a gap in r²SCAN+rVV10 was typically 25 to 40% narrower than HSE06's, which may itself be too narrow."]}, "run_times": {"this_property": ["Our DFT code, r²SCAN+rVV10 single point with density of states (46 atoms, 60 k-points, 495-point k-mesh for the density of states): 96 s on 16 vCPUs (AMD EPYC)."]}}